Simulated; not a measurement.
{"formula": "Y3Pd2Ge4", "space_group": "C2/m", "property": "plasma frequency and Fermi velocity", "method": {"name": "r²SCAN", "program": "The DFT code and BoltzTraP2 26.3.1", "known_error": "In our tests on 28 metals, its plasma frequencies missed the measured ones by 13% in the median and were mostly too high, most of all in the magnets Fe and FeSn, at 1.7 and 2.6 times the measured."}, "notes": ["BoltzTraP2 interpolated the bands from 853 irreducible k-points. The sums over the Fermi surface are at 300 K, without spin–orbit coupling. The plasma frequency is Drude's, unscreened. All electrons are taken to have one mean free path λ, which isn't calculated. Correlations that make electrons heavier are left out."], "structure": {"cell": {"a": 10.803, "b": 4.283, "c": 8.272, "beta": 103.89}, "sites": [["Y", "2a", 0, 0, 0], ["Y", "4i", 0.3357, 0, 0.3347], ["Pd", "4i", 0.3918, 0, 0.7202], ["Ge", "4i", 0.057, 0, 0.3875], ["Ge", "4i", 0.2778, 0, 0.9384]], "relaxed_in": "r²SCAN", "starting_structure": "a calculated one from the Alexandria database"}, "values": {"plasma_frequency_eV": 3.17, "rms_fermi_velocity_1e5_m_per_s": 4.18, "resistivity_times_mean_free_path_1e-16_ohm_m2": 23.0, "lowest_plasma_frequency_eV": 2.76, "highest_plasma_frequency_eV": 3.63, "resistivity_times_mean_free_path_along_best_axis_1e-16_ohm_m2": 19.4, "resistivity_times_mean_free_path_along_worst_axis_1e-16_ohm_m2": 27.3}, "ground_state": {"method": "r²SCAN", "program": "dft", "energy_above_hull_meV_per_atom": 20, "magnetic_order": "none"}, "notes_on_the_results": {"notes": ["The plasma frequency is 3.63 eV at 6° from [10−1], 3.05 along b and 2.76 at 22° from [101], with a root mean square of 3.17. On their own k-mesh, these sums have 0.45 states per eV and atom at the Fermi level.", "The resistivity times λ is 19.4 × 10⁻¹⁶ Ω m² at 13° from a, 23.5 along b and 27.3 at 13° from the normal to the ab plane, with a harmonic mean of 23.0."]}, "run_times": {"this_property": ["r²SCAN single point with band energies, 5 runs (9 atoms, 240 k-points): from 14 s (bands at 128 k-points) to 43 s (bands at 320 k-points) on 16 vCPUs, summing to 2.1 min.", "BoltzTraP2, band interpolation and Boltzmann transport, 3 runs (9 atoms, 5 bands): from 4 s (128 irreducible k-points) to 5 s (853 irreducible k-points) on 4 vCPUs (AMD EPYC), summing to 13 s.", "Together these used 35 vCPU-minutes."]}}